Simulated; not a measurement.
{"formula": "C14H14CdO8", "space_group": "P-1", "property": "band gap", "method": {"name": "HSE06, without phonons or spin–orbit coupling, but for the values that name the coupling", "program": "dft", "known_error": "In our tests on 150 semiconductors to which it gave 1 to 4 eV, HSE06 missed the measured gap by 0.3 eV on average, and was up to about 1 eV too narrow in ionic ones."}, "notes": ["HSE06's band edges were sought on its k-mesh, at points where the ground state's bands lie at or near their edges, and where its own levels pointed to a narrower gap. So a place that symmetry doesn't fix is usually taken from those bands, and is only rough.", "Coordinates of k are in the reciprocal axes of the conventional cell."], "structure": {"cell": {"a": 6.884, "b": 8.092, "c": 12.956, "alpha": 90.99, "beta": 83.46, "gamma": 71}, "sites": [["Cd", "2i", 0.1218, 0.2712, 0.0175], ["H", "2i", 0.0569, 0.8345, 0.4541], ["H", "2i", 0.0811, 0.6733, 0.6142], ["H", "2i", 0.077, 0.4704, 0.2483], ["H", "2i", 0.1457, -0.0034, 0.8699], ["H", "2i", 0.136, 0.0419, 0.6929], ["H", "2i", 0.2107, -0.0008, 0.3385], ["H", "2i", 0.3088, 0.6737, 0.0585], ["H", "2i", 0.3827, -0.0317, 0.8863], ["H", "2i", 0.2618, 0.6692, 0.7817], ["H", "2i", 0.2215, 0.8387, 0.9964], ["H", "2i", 0.3102, 0.4688, 0.7091], ["H", "2i", 0.3062, 0.8151, 0.2468], ["H", "2i", 0.3713, 0.7706, 0.4276], ["H", "2i", 0.3842, 0.6315, 0.5936], ["C", "2i", 0.0703, 0.3382, 0.3903], ["C", "2i", 0.0931, 0.1789, 0.5523], ["C", "2i", 0.1565, 0.4167, 0.3139], ["C", "2i", 0.1762, 0.266, 0.4746], ["C", "2i", 0.1983, 0.1107, 0.6336], ["C", "2i", 0.232, 0.0642, 0.1806], ["C", "2i", 0.2884, 0.4449, 0.8703], ["C", "2i", 0.3122, 0.9459, 0.266], ["C", "2i", 0.3523, 0.5294, 0.7758], ["C", "2i", 0.3574, 0.4241, 0.3182], ["C", "2i", 0.3751, 0.2806, 0.481], ["C", "2i", 0.3938, 0.129, 0.6409], ["C", "2i", 0.4638, 0.3602, 0.4008], ["C", "2i", 0.4805, 0.2129, 0.5666], ["O", "2i", 0.0442, 0.1019, 0.1687], ["O", "2i", 0.093, 0.4719, 0.8891], ["O", "2i", 0.1838, 0.7451, 0.0316], ["O", "2i", 0.2372, 0.0087, 0.9196], ["O", "2i", 0.3545, 0.1222, 0.1239], ["O", "2i", 0.4143, 0.3491, 0.9235], ["O", "2i", 0.4326, 0.4973, 0.2353], ["O", "2i", 0.4827, 0.0587, 0.7254]], "relaxed_in": "r²SCAN+rVV10", "starting_structure": "a measured one from the Crystallography Open Database"}, "values": {"band_gap_eV": 3.88, "gap_type": "indirect", "valence_top_at": "near k = (0.19, 0.36, 0.47)", "conduction_bottom_at": "Γ", "least_direct_gap_eV": 3.92, "least_direct_gap_at": "near k = (0.12, 0.19, 0.03)", "band_gap_with_spin_orbit_eV": 3.88}, "ground_state": {"method": "r²SCAN+rVV10", "program": "dft", "energy_above_hull_meV_per_atom": 173, "band_gap_eV": 3.18, "magnetic_order": "none"}, "notes_on_the_results": {"notes": ["Spin–orbit coupling doesn't change the gap in r²SCAN on this structure, and so is taken not to change HSE06's."]}, "run_times": {"this_property": ["HSE06 single point with band energies (74 atoms, 12 k-points, bands at 8 k-points): 40 s on 32 vCPUs (AMD EPYC).", "r²SCAN single point, 2 runs (74 atoms): 14 s (18 k-points) and 32 s (72 k-points) on 16 vCPUs (AMD EPYC).", "r²SCAN single point with band energies, 3 runs (74 atoms, 18 k-points): from 14 s (bands at 15 k-points) to 42 s (bands at 95 k-points) on 16 vCPUs (AMD EPYC), summing to 77 s.", "r²SCAN+SOC single point with band energies (74 atoms, 18 k-points, with a search for the band edges over many further k-points): 49 s on 16 vCPUs (AMD EPYC).", "Together these used 67 vCPU-minutes.", "Of these, the runs added for a study of the band edges with spin–orbit coupling (methods run: r²SCAN, r²SCAN+SOC) used 46 vCPU-minutes.", "A calculation may also rest on runs that weren't added for it."]}}